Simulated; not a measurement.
{"material": "amorphous B₃₉H₃₅N₂₆ at 2.630 g/cm³", "nominal_atomic_percent": {"B": 39.0, "H": 35.0, "N": 26.0}, "how_its_cells_were_made": "Learned potentials (NEPs) cooled 6 melts of about 133 atoms (starting temperature 3800 to 4000 K) at 8.7 to 130 K/ps, at the stated density. Of several coolings of each, the amorphous one of lowest energy was annealed by the learned potential PET-MAD. The amorphous ones were 6 from NEP89. VASP, in r²SCAN+rVV10 without spin, then relaxed each glass's atoms at 0 K. Springs hindered gas molecules from forming while it was hot. The density is an input. So fast a quench leaves far more dangling bonds than a real film has, and the composition may really crystallise or unmix.", "cell": "Number 6 of 6. One cell's values scatter about the glass's.", "atoms_in_the_cell": {"B": 52, "H": 47, "N": 35}, "structure": {"method": "A learned potential's quench, last relaxed in r²SCAN+rVV10 by our DFT code.", "cubic_cell_side_angstrom": 8.855, "positions_angstrom": {"B": [[0.92, 5.55, 4.26], [6.77, 5.46, 7.39], [8.82, 1.85, 2.82], [0.31, 4.73, 6.94], [4.0, 0.39, 6.56], [3.96, 3.02, 3.08], [4.68, 4.31, 8.04], [0.42, 8.36, 2.75], [3.9, 2.34, 0.67], [6.11, 1.78, 5.03], [7.22, 2.05, 6.46], [6.92, 0.77, 7.52], [7.75, 8.2, 6.76], [5.7, 6.72, 4.58], [4.79, 0.37, 8.11], [2.18, 1.28, 2.02], [6.64, 0.25, 4.66], [0.16, 7.92, 4.75], [3.24, 5.58, 3.29], [8.12, 4.03, 3.3], [2.93, 0.79, 7.84], [5.7, 4.66, 3.66], [1.46, 2.68, 5.92], [1.15, 0.28, 4.17], [1.12, 6.21, 1.9], [4.72, 6.66, 8.39], [5.72, 3.84, 1.4], [1.99, 1.13, 5.42], [5.49, 1.27, 6.76], [6.25, 1.52, 0.84], [2.42, 3.41, 7.74], [7.72, 6.89, 1.41], [0.35, 8.52, 7.42], [6.55, 8.01, 0.36], [7.4, 6.15, 4.41], [2.84, 5.8, 7.22], [4.62, 0.8, 1.91], [8.67, 4.96, 0.37], [1.65, 3.58, 2.9], [5.14, 6.97, 2.18], [4.49, 2.0, 5.42], [8.55, 0.58, 0.6], [1.45, 8.37, 5.79], [6.73, 3.29, 5.38], [2.91, 7.86, 2.88], [6.99, 0.09, 2.52], [1.58, 0.68, 6.94], [6.35, 2.33, 3.26], [6.35, 5.64, 5.76], [2.62, 5.84, 0.78], [1.02, 2.0, 4.36], [3.42, 4.52, 1.26]], "H": [[3.25, 7.69, 4.01], [3.78, 2.88, 4.23], [0.49, 1.08, 7.33], [7.51, 7.23, 0.03], [1.94, 1.95, 0.14], [2.63, 6.43, 5.12], [2.0, 2.61, 3.9], [2.91, 0.05, 8.77], [8.26, 0.73, 5.49], [1.42, 8.33, 0.35], [6.12, 4.93, 1.32], [5.18, 2.25, 7.29], [3.87, 8.05, 1.11], [2.85, 7.55, 8.33], [3.58, 0.3, 4.5], [8.32, 1.98, 6.04], [7.08, 3.24, 6.81], [7.23, 8.67, 3.65], [6.93, 7.06, 3.78], [7.53, 5.76, 1.05], [6.6, 3.17, 8.49], [0.41, 2.77, 7.79], [4.87, 6.24, 1.3], [0.11, 1.68, 0.21], [2.08, 0.77, 0.99], [7.51, 7.04, 6.87], [7.61, 3.08, 0.9], [0.45, 2.9, 5.03], [4.06, 8.06, 6.5], [5.34, 3.55, 7.43], [7.78, 3.68, 5.01], [4.83, 4.12, 5.6], [6.59, 8.45, 7.08], [4.87, 8.44, 3.91], [7.14, 5.48, 2.46], [8.32, 4.2, 1.22], [2.63, 4.8, 5.17], [1.02, 6.5, 6.28], [4.03, 2.93, 5.97], [0.85, 2.76, 1.13], [3.5, 6.33, 6.37], [2.36, 3.35, 5.56], [8.82, 4.65, 5.83], [0.98, 6.42, 7.87], [2.42, 7.73, 5.79], [5.32, 6.38, 5.88], [4.94, 8.31, 5.56]], "N": [[8.41, 0.55, 2.15], [2.51, 6.51, 2.32], [5.49, 5.55, 8.13], [3.45, 0.98, 5.24], [7.13, 5.08, 3.39], [1.02, 3.36, 7.23], [1.17, 2.46, 2.05], [5.39, 3.45, 2.86], [4.86, 6.0, 3.48], [3.21, 6.61, 8.48], [5.48, 8.17, 4.67], [3.57, 1.86, 2.17], [1.85, 0.06, 2.88], [0.49, 8.31, 8.84], [4.15, 8.2, 2.08], [0.63, 4.45, 3.42], [6.52, 7.63, 1.89], [6.65, 2.91, 0.62], [4.43, 3.74, 0.62], [8.83, 6.48, 4.66], [7.12, 0.55, 0.13], [8.04, 4.97, 7.9], [5.3, 7.91, 8.48], [3.29, 4.42, 7.46], [5.72, 4.38, 5.18], [0.08, 7.09, 2.15], [4.85, 1.25, 0.43], [3.05, 4.17, 2.66], [2.8, 2.22, 8.51], [7.73, 2.75, 2.96], [6.02, 1.17, 2.35], [1.14, 5.38, 0.75], [2.4, 5.6, 4.57], [7.86, 8.65, 5.35], [1.31, 5.91, 7.05]]}}, "density": {"method": "It's an input.", "g_per_cm3": 2.63}, "pressure": {"method": "The static pressure at that density, in r²SCAN+rVV10 by our DFT code.", "known_error": "It was within 1.5 GPa of VASP's in 19 films. It depends on the quench, and isn't a prediction of a deposited film's stress.", "caution": "Some of these results are doubtful; see the notes after them.", "gpa": 33.4, "notes_on_the_results": {"caution": ["At this density the quenched network is strongly compressed, so the values below aren't those of a film that is free of stress."]}}, "thermal_conductivity": {"method": "Calculated by the harmonic theory of Allen and Feldman, in r²SCAN+rVV10 without spin, by our plane-wave PAW DFT code. That relaxed the cell's atoms again at its volume, to 0.003 eV/Å, and found its force constants by perturbation theory, at 500 eV and the k-point (¼, ¼, ¼). They were interpolated to 4×4×4 wavevectors, with the long-ranged forces of the Born charges. A mode's diffusivity sums its couplings to the others by the heat flux, and we gave that sum's delta function a Gaussian's standard deviation of 2.5 meV, which is four spacings of the lower half of the modes. The modes have Bose–Einstein statistics, and the structure is frozen at every temperature. Anharmonicity, the long free paths of sound waves, any electrons' heat and a film's interfaces are left out.", "known_error": "It failed its check, and can read far too low. For 17 films of silicon nitride, silicon and carbon at room temperature, it gave a median 0.7 of the measured value, and 0.4 to 1.0 for eight in ten. It told them apart no better than one constant does. Hydrogenated silicon came out at a third of the measured value, and a bulk diamond-like carbon at under a tenth. Three carbon films read 0.8 to 1.5 at room temperature, and 0.4 to 0.9 at 100 K.", "cautions": ["Some of these results are doubtful; see the notes after them."], "at_300_k_w_per_m_k": 1.68, "along_x_y_and_z_at_300_k_w_per_m_k": [1.94, 1.74, 1.35], "by_temperature_w_per_m_k": {"100 K": 0.459, "150 K": 0.82, "200 K": 1.15, "250 K": 1.44, "300 K": 1.68, "400 K": 2.04, "500 K": 2.29, "600 K": 2.46}, "notes_on_the_results": {"cautions": ["In this cell, halving or doubling the Gaussian changes the value at 300 K by 11%.", "In this cell, halving or doubling the Gaussian changes the value at 100 K by 33%."]}}, "dielectric_response": {"method": "Perturbation theory in r²SCAN+rVV10 by our DFT code, on a shifted 2×2×2 mesh, with the ions' part from the harmonic modes at Γ. One soft mode can dominate that part in a cell.", "known_error": "These weren't checked against measurements, and defect levels in a quenched cell's gap can inflate them. In 16 cells the electronic constant was a median 7% above that of a method in VASP, and the static one 11%.", "electronic_dielectric_constant": 5.43, "static_dielectric_constant": 9.5, "mean_born_charges_e": {"B": 1.33, "H": -0.02, "N": -1.96}}, "run_times": ["r²SCAN+rVV10 relaxation, perturbation theory with a field and Allen–Feldman sums in our DFT code (134 atoms): 525 s on 16 vCPUs (AMD EPYC)."]}